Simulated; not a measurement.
{"formula": "K3MoO(SH)S3", "space_group": "Pmn2_1", "property": "dielectric response", "method": {"name": "r²SCAN perturbation theory for the field, and r²SCAN+rVV10 finite displacements for the vibrations, at 0 K", "program": "dft", "known_error": "In our tests against measurements, in r²SCAN, electronic permittivities under 5, in transition metals' compounds, were typically 10% off (4 crystals), and static ones under 20 were 4% off (85, mostly measured at room temperature), but no tested crystal was molecular or hydrogen-bonded."}, "notes": ["Harmonic stretches of bonds to H lie several per cent above the real ones.", "Any group that turns in the real crystal, and would add to the static permittivity, is held here in one orientation.", "The indices and the reflectance, at normal incidence, hold well below the gap and above the vibrations, and the polarisability is by Clausius and Mossotti's relation. A single permittivity is a mean over directions, and the single index and the reflectance follow from the mean electronic permittivity. The principal indices are listed lowest first, and the birefringence is their spread.", "Tensors have x along a and y in the plane of a and b, and a Born tensor is that of the atom at its site's listed position, with a row for each direction of the field. An element's sites are numbered in the structure's order.", "The listed frequencies are harmonic, at Γ and transverse, with each degenerate set given once. Stability away from Γ wasn't calculated.", "The static permittivity is for a cell that keeps its shape, so it leaves out any part from a piezoelectric strain.", "The remaining notes are on the crystal's structure and ground state.", "The gap in r²SCAN+rVV10 is typically 20 to 30% too narrow, by our tests."], "structure": {"cell": {"a": 9.506, "b": 6.329, "c": 8.021}, "sites": [["K", "2a", 0, 0.0014, 0], ["K", "4b", 0.229, 0.6087, 0.2578], ["Mo", "2a", 0, 0.9964, 0.5101], ["O", "2a", 0, 0.8694, 0.3184], ["H", "2a", 0, 0.593, 0.8258], ["S", "2a", 0, 0.3423, 0.4796], ["S", "2a", 0, 0.4985, 0.9764], ["S", "4b", 0.1883, 0.8993, 0.6515]], "relaxed_in": "r²SCAN+rVV10", "starting_structure": "a calculated one from the Materials Project"}, "values": {"static_permittivity": 6.16, "electronic_permittivity": 3.51, "ionic_permittivity": 2.65, "refractive_index": 1.87, "principal_refractive_indices": [1.791, 1.914, 1.916], "birefringence": 0.125, "reflectance_below_the_gap": 0.093, "electronic_polarisability_Å3_per_formula_unit": 26.3, "static_permittivity_tensor": [[6.04, 0, 0], [0, 6.46, 0], [0, 0, 5.98]], "electronic_permittivity_tensor": [[3.67, 0, 0], [0, 3.66, 0], [0, 0, 3.21]], "born_charges_e": [{"site": "K1", "mean": 1.21, "tensor": [[1.2, 0, 0], [0, 1.03, -0.04], [0, -0.05, 1.4]]}, {"site": "K2", "mean": 1.21, "tensor": [[1.24, -0.06, -0.17], [0.17, 1.28, -0.13], [-0.16, 0.05, 1.13]]}, {"site": "Mo", "mean": 2.77, "tensor": [[2.83, 0, 0], [0, 2.93, 0.06], [0, -0.13, 2.56]]}, {"site": "O", "mean": -1.5, "tensor": [[-0.76, 0, 0], [0, -1.17, -1.09], [0, -0.96, -2.57]]}, {"site": "H", "mean": 0.06, "tensor": [[-0.06, 0, 0], [0, 0.22, 0.04], [0, -0.08, 0.01]]}, {"site": "S1", "mean": -1.3, "tensor": [[-0.6, 0, 0], [0, -2.62, 0.29], [0, 0.56, -0.67]]}, {"site": "S2", "mean": -1.18, "tensor": [[-1.15, 0, 0], [0, -1.32, -0.04], [0, -0.06, -1.06]]}, {"site": "S3", "mean": -1.25, "tensor": [[-1.97, 0.45, -0.75], [0.57, -0.82, 0.26], [-0.6, 0.21, -0.96]]}], "infrared_active_frequencies_cm-1": [51, 54, 60, 65, 74, 74, 83, 89, 91, 91, 103, 105, 112, 119, 120, 121, 133, 137, 140, 150, 153, 161, 174, 185, 188, 190, 192, 194, 201, 202, 285, 286, 288, 396, 396, 398, 465, 467, 481, 483, 485, 879, 888, 2629, 2629], "permittivity_that_each_adds": [0.03, 0.03, 0.0, 0.01, 0.05, 0.05, 0.0, 0.0, 0.01, 0.06, 0.05, 0.0, 0.46, 0.36, 0.31, 0.06, 0.15, 0.01, 0.22, 0.05, 0.0, 0.05, 0.16, 0.15, 0.0, 0.01, 0.0, 0.01, 0.0, 0.0, 0.0, 0.01, 0.0, 0.03, 0.04, 0.01, 0.01, 0.01, 0.1, 0.02, 0.08, 0.04, 0.01, 0.0, 0.0], "other_optical_frequencies_cm-1": [64, 73, 81, 95, 111, 124, 128, 153, 185, 276, 393, 491], "highest_polar_longitudinal_frequency_cm-1": 2630}, "ground_state": {"method": "r²SCAN+rVV10", "program": "dft", "energy_above_hull_meV_per_atom": 0, "magnetic_order": "none"}, "notes_on_the_results": {"notes": ["Of the 2.65 that the ions add to the mean permittivity, 0.46 comes from the vibration at 112 cm⁻¹ (kinetic energy 72% K and 18% S), 0.36 from that at 119 cm⁻¹ (63% K and 34% S) and 0.31 from that at 120 cm⁻¹ (75% K, 13% S and 11% Mo). The polar vibrations' mean frequency, weighted by what each adds and taken over inverse squares, is 129 cm⁻¹. That leaves out those under 74 cm⁻¹, which together add only 0.07.", "The lowest optical vibration's kinetic energy is 34% S, 34% K, 19% Mo and 13% O, and the highest one's 97% H."]}, "run_times": {"this_property": ["r²SCAN+rVV10 finite-difference Γ-point phonons with their ground state (20 atoms, 36 k-points): 5.7 min on 16 vCPUs (Intel Xeon).", "r²SCAN DFPT permittivity and Born charges with their ground state (20 atoms, 36 k-points, further k-points of its own for the field's response): 21 s on 16 vCPUs (AMD EPYC).", "Together these used 97 vCPU-minutes."]}}